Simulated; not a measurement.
{"formula": "K3Ag2MnCl8", "space_group": "P-3m1", "property": "magnetic ground state among collinear orders", "method": {"name": "r²SCAN+U+rVV10 (U = 1.7 eV on Mn)", "program": "dft", "known_error": "On oxides and halides with a U in our tests, it told rightly whether a magnet has a net moment or is an antiferromagnet in 158 of 184, missed measured ordered moments by 0.3 μB on average, and gave an order to 10 of 11 that really have none. Its competing phases and elements may have used any of our builds. Put on one zero, their energies agreed within 0.13 meV per atom in nine of ten, but about one magnetic run in fifty ended in another state."}, "notes": ["The moments are spins alone, and a site's is that within a sphere whose radius is about 0.4 of its atom's shortest bond.", "A label such as Cl2 counts that element's sites, in the structure's order.", "The polarisation is averaged over about 0.1 eV."], "caution": "Some of these results are doubtful; see the notes after them.", "structure": {"cell": {"a": 6.835, "c": 9.365}, "sites": [["K", "1a", 0, 0, 0], ["K", "2d", "1/3", "2/3", 0.393], ["Ag", "2d", "1/3", "2/3", 0.8264], ["Mn", "1b", 0, 0, 0.5], ["Cl", "2d", "1/3", "2/3", 0.0799], ["Cl", "6i", 0.1627, 0.8373, 0.6565]], "relaxed_in": "r²SCAN+U+rVV10 (U = 1.7 eV on Mn)", "starting_structure": "a calculated one from the Alexandria database"}, "values": {"magnetic_order": "ferromagnetic", "kind_of_order_is_decided_in_this_method": false, "net_moment_μB_per_formula_unit": 4.0, "magnetisation_T": 0.12, "site_moments_μB": {"Ag": -0.09, "Mn": 4.11, "Cl2": -0.03}, "spin_polarisation_at_fermi_level_percent": 100, "whole_band_gap_of_the_insulating_spin_eV": 4.03, "list_of_orders": [{"order": "parallel spins", "energy_meV_per_magnetic_atom": 0}, {"order": "spins opposed in none of the Mn–Mn pairs at 6.83 Å and all at 9.37 Å", "energy_meV_per_magnetic_atom": 0.8}, {"order": "spins opposed in 1/3 of the Mn–Mn pairs at 6.83 Å and none at 9.37 Å", "energy_meV_per_magnetic_atom": 48}, {"order": "spins opposed in 2/3 of the Mn–Mn pairs at 6.83 Å and all at 9.37 Å", "energy_meV_per_magnetic_atom": 104}]}, "ground_state": {"method": "r²SCAN+U+rVV10", "program": "dft", "energy_above_hull_meV_per_atom": 92}, "notes_on_the_results": {"notes": ["By their coarse meshes of k-points, the list's energies can be several meV off.", "The magnetic order is undecided, since the lowest states are too close to rank with confidence. One of them has opposed spins and no net moment, and the values are for another.", "This is the lowest state found from nine collinear starts. The list's distances and energies, per Mn, are from rougher runs with fewer k-points, on the structure relaxed from parallel spins. With the full k-points, and relaxed only where that promised a gain, the best other state lies 0.5 meV per Mn higher. The list leaves out further states, from +104 up.", "The Mn ions lie on a symmetry axis and, by a rough count from the net moment, may have their d level partly filled, and no run started from a Jahn–Teller distortion that alternates from ion to ion. So r²SCAN+U+rVV10 could have missed a gap that needs such a distortion, or an order of the orbitals or charges.", "The electrons with a U may settle in several states, and this is the lowest that a search found in this cell.", "The ground state's Fermi level lies about 0.3 eV below a gap of about 3.0 eV, with 1 hole between them for every 14 atoms. It is a half-metal, with its gap in the minority spin.", "The crystal comes out as a metal with its U, which suits insulators: a U favours moments, and an order of charges or orbitals that would open a gap can be missed."]}}